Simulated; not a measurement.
{"formula": "La3Ir2In3", "space_group": "C2/m", "property": "Mössbauer parameters", "of": {"nucleus": "193Ir"}, "method": {"name": "r²SCAN", "program": "dft", "known_error": "These runs use's own PAW data, which differ from the ground state's."}, "notes": ["Spin–orbit coupling is left out, which can move the gradients at and beside Ir and In. In our tests it moved some heavy elements' by next to nothing, and Bi's in Bi₂Se₃ by over half."], "structure": {"cell": {"a": 16.901, "b": 4.798, "c": 5.298, "beta": 100.69}, "sites": [["La", "2a", 0, 0, 0], ["La", "4i", 0.1682, 0, 0.5813], ["Ir", "4i", 0.2113, 0, 0.1041], ["In", "2d", 0, 0.5, 0.5], ["In", "4i", 0.3637, 0, 0.943]], "relaxed_in": "r²SCAN", "starting_structure": "a calculated one from the Alexandria database"}, "values": {"sites": {"Ir": {"isomer_shift_mm_per_s": 0.93, "quadrupole_splitting_mm_per_s": 7.69, "Vzz_1e21_V_per_m2": 48.7, "asymmetry": 0.38, "Vzz_axis": "towards a neighbouring La"}}}, "ground_state": {"method": "r²SCAN", "program": "dft", "energy_above_hull_meV_per_atom": 24, "magnetic_order": "none"}, "notes_on_the_results": {"notes": ["The parameters are for atoms at rest. Velocities are for the γ ray of 73 keV. The splitting has the sign of eQVzz, for the ground level's tabulated quadrupole moment Q of +751 mb (Stone, IAEA, INDC(NDS)-0833, 2021).", "By Löwdin's projections in the DFT code, Ir's d orbitals hold 8.09 electrons, and dxy + dx²−y² − (dxz + dyz)/2 − dz² is +0.02, with z along the axis of Vzz. These counts move charge from anions to cations, so they compare only between sites with like neighbours, and to about 0.03 electron. A positive imbalance makes Vzz more positive, but uneven p orbitals, which aren't counted, often outweigh it.", "The isomer shift is against Ir metal, from the density at the nucleus by a straight line that is fitted to the measured shifts of 7 sites. So few sites make the known error itself unsure, and five of them are complex ions, which we calculated in salts of our own choice."]}, "run_times": {"this_property": ["r²SCAN single point with electric field gradients (8 atoms, 2,000 k-points): 38 s on 16 vCPUs (Intel Xeon).", "r²SCAN single point with electric field gradients on a coarser k-mesh as a check (8 atoms, 972 k-points): 2.5 min on 4 vCPUs (Intel Xeon).", "r²SCAN single point (8 atoms, 450 k-points): 16 s on 16 vCPUs (AMD EPYC).", "Together these used 24 vCPU-minutes."]}}